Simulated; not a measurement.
{"formula": "LaSbS2Br2", "space_group": "P2_1/c", "property": "a calculation that gave no result", "of": "relaxed structure and ground state", "method": {"name": "LAK", "program": "VASP 6.6.1", "in_general": "The crystal is relaxed with density functional theory in VASP, a plane-wave PAW code, using LAK, a meta-GGA functional, with spin. DFT starts from a learned potential's guess (PET-MAD or PET-OMat) where that lies near the starting structure, and from the starting structure too where the guess goes far. A few collinear magnetic orders are tried wherever a moment survives, and the relaxation keeps the starting symmetry unless such an order lowers it. All this is at 0 K, for perfectly ordered crystals, without zero-point energy, spin–orbit coupling, a Hubbard U or long-range dispersion forces. VASP gives the energies, forces and stresses, and our own optimiser moves the atoms and the cell, with the stress corrected for the finite cutoff."}, "notes": ["Its times may leave out other runs that it had begun."], "structure": {"relaxed_in": null, "starting_structure": "a measured one from the Crystallography Open Database", "before_relaxation": {"space_group": "P2_1/c", "cell": {"a": 8.785, "b": 9.236, "c": 17.372, "beta": 104.09}, "sites": [["La", "4e", 0.1139, 0.1351, 0.2366], ["La", "4e", 0.3776, 0.6301, 0.2555], ["Sb", "4e", 0.2269, 0.6602, 0.946], ["Sb", "4e", 0.2304, 0.0446, 0.9536], ["S", "4e", 0.027, 0.6493, 0.4481], ["S", "4e", 0.1606, 0.666, 0.804], ["S", "4e", 0.1632, 0.0655, 0.8117], ["S", "4e", 0.4266, 0.6484, 0.448], ["Br", "4e", 0.0549, 0.6247, 0.1274], ["Br", "4e", 0.3385, 0.5607, 0.6593], ["Br", "4e", 0.3421, 0.1756, 0.6652], ["Br", "4e", 0.4224, 0.1276, 0.3679]]}}, "notes_on_the_results": {"notes": ["It was stopped before it finished."]}, "run_times": {"this_calculation": ["The learned potential PET-MAD, first guess at the structure, which DFT may not use (48 atoms): 16 s on 4 vCPUs (AMD EPYC).", "VASP, LAK single point (48 atoms, 4 k-points, spin-polarised, light settings): 34 min on 16 vCPUs (AMD EPYC).", "The learned potential PET-OMat, finite-difference Hessian to precondition DFT's relaxation (48 atoms): 13 s on 4 vCPUs (Intel Xeon).", "VASP, LAK relaxation, unfinished (48 atoms, 4 k-points): 6.0 h on 16 vCPUs (AMD EPYC).", "Together these used 105 vCPU-hours."]}}